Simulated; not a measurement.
{"formula": "Sc2Se3", "space_group": "C2/m", "property": "surface energy and band edges", "of": {"face": "(1 3 1)", "termination": "Sc2Se3, with Sc2Se3 at 2.72 Å beneath it as cut"}, "method": {"name": "r²SCAN on a slab, with HSE06 for the band edges that are marked so", "program": "dft", "known_error": "In our tests on ten faces, ionisation energies were on average 0.4 eV off in HSE06 and 0.8 in r²SCAN, and up to 1.1 and 1.7 too low (MgO), and seven faces' affinities 0.3 and 0.4 eV off on average, and up to 0.9 and 1.2; the surface energy is untested."}, "notes": ["The cut breaks 9.0 Sc–Se (2.69 to 2.74 Å) bonds per nm², for the two new faces together.", "The slab is bare and stoichiometric. A learned potential (PET-OMat) chose its cut and starting positions, from which r²SCAN relaxed it, with its middle held. A reconstruction may have been missed."], "structure": {"cell": {"a": 6.67, "b": 11.542, "c": 6.666, "beta": 109.55}, "sites": [["Sc", "2a", 0, 0, 0], ["Sc", "2d", 0, 0.5, 0.5], ["Sc", "4g", 0, 0.3339, 0], ["Se", "4i", 0.2565, 0, 0.7514], ["Se", "8j", 0.2487, 0.3362, 0.7553]], "relaxed_in": "r²SCAN", "starting_structure": "a calculated one from the Alexandria database", "slab": {"atoms": 60, "thickness_A": 16.3, "surface_cell": {"a": 8.6, "b": 10.89, "gamma": 71.6}}}, "values": {"surface_energy_J_per_m2": 0.48, "ionisation_energy_eV": 5.43, "electron_affinity_eV": 4.5, "ionisation_energy_hse06_eV": 5.65, "electron_affinity_hse06_eV": 4.25, "gap_at_face_eV": 0.93, "tensile_surface_stress_averaged_over_directions_N_per_m": 0.9, "outer_atoms_move_out_from_slab_middle_A": {"Se": {"least": -0.03, "greatest": 0.35}, "Sc": -0.17}}, "ground_state": {"method": "r²SCAN", "program": "dft", "energy_above_hull_meV_per_atom": 0, "magnetic_order": "none"}, "notes_on_the_results": {"notes": ["The remaining notes are on the crystal's structure and ground state.", "At its size, the gap in r²SCAN is typically 20 to 40% too narrow, by our tests, and can be under half the real one."]}, "run_times": {"this_property": ["The learned potential PET-OMat, first guess at the structure, which DFT may not use (10 atoms): 10 s on 4 vCPUs (AMD EPYC).", "The learned potential PET-OMat, screening and relaxations of candidate slabs, 3 runs (at most 128 atoms): from 31 s (1 face) to 6.0 min (17 faces) on 16 vCPUs (AMD EPYC), summing to 7.2 min.", "r²SCAN relaxation in a fixed cell, 6 runs (cell with vacuum): from 23 s (30 atoms, 16 k-points, 4 steps) to 63 s (60 atoms, 9 k-points, 5 steps) on 16 vCPUs (AMD EPYC), summing to 3.9 min.", "r²SCAN single point, 9 runs: from 12 s (40 atoms, 4 k-points, cell with vacuum) to 44 s (60 atoms, 12 k-points, cell with vacuum) on 16 vCPUs (AMD EPYC), summing to 3.8 min.", "r²SCAN single point, 3 runs: from 18 s (10 atoms, 156 k-points) to 20 s (10 atoms, 150 k-points) on 4 vCPUs (AMD EPYC), summing to 57 s.", "r²SCAN single point with band energies, 3 runs (cell with vacuum): from 52 s (40 atoms, 25 k-points, bands at 20 k-points) to 95 s (60 atoms, 12 k-points, bands at 17 k-points) on 16 vCPUs (AMD EPYC), summing to 3.9 min.", "r²SCAN single point with band energies, 2 runs (10 atoms, bands at 1 k-point): 12 s (4×4×4 k-mesh) and 15 s (84 k-points) on 4 vCPUs (AMD EPYC).", "HSE06 single point, 4 runs: from 19 s (10 atoms, 4×4×4 k-mesh) to 2.3 min (40 atoms, 6 k-points, cell with vacuum) on 16 vCPUs (AMD EPYC), summing to 5.0 min.", "Together these used 6.4 vCPU-hours.", "These runs were for 3 cuts of its faces together."]}}